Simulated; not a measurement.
{"formula": "CsUSe2", "space_group": "R-3m", "property": "plasma frequency and Fermi velocity", "method": {"name": "r²SCAN+rVV10", "program": "The DFT code and BoltzTraP2 26.3.1", "known_error": "In our tests on 28 metals, its plasma frequencies missed the measured ones by 13% in the median and were mostly too high, most of all in the magnets Fe and FeSn, at 1.7 and 2.6 times the measured."}, "notes": ["BoltzTraP2 interpolated the bands from 3266 irreducible k-points. The sums over the Fermi surface are at 300 K, without spin–orbit coupling. The plasma frequency is Drude's, unscreened. All electrons are taken to have one mean free path λ, which isn't calculated. Correlations that make electrons heavier are left out.", "In reality an actinide's 5f bands are much changed by spin–orbit coupling and by correlation, which are left out, so these figures are only a rough guide wherever those bands reach the Fermi level.", "These are the figures of the magnetic order that is given, and can change much with that order.", "The remaining notes are on the crystal's structure and ground state.", "A partly filled 5f shell has several states in r²SCAN, and a calculation can end in one that is up to 0.1 eV per atom above the lowest, with another gap and another ranking of the magnetic orders.", "The ground state's moments on uranium are the spins alone, without the orbital moments that spin–orbit coupling brings. The real moments on uranium, and their order, may be quite different, or they may vanish.", "r²SCAN puts the filled 5f levels of uranium too high and the empty ones too low, which can close a gap, and then makes its magnetic order unreliable.", "r²SCAN+rVV10 can give a metal moments that are too large, or that the real one lacks, and can choose the wrong order."], "caution": "Some of these results are doubtful; see the notes after them.", "values": {"plasma_frequency_eV": 0.74, "rms_fermi_velocity_1e5_m_per_s": 2.77, "resistivity_times_mean_free_path_1e-16_ohm_m2": 284, "lowest_plasma_frequency_eV": 0.32, "highest_plasma_frequency_eV": 0.88, "resistivity_times_mean_free_path_along_best_axis_1e-16_ohm_m2": 202, "resistivity_times_mean_free_path_along_worst_axis_1e-16_ohm_m2": null, "spin_polarisation_of_current_percent": 100}, "structure": {"cell": {"a": 4.297, "c": 25.226}, "sites": [["Cs", "3a", 0, 0, 0], ["U", "3b", 0, 0, 0.5], ["Se", "6c", 0, 0, 0.2309]], "relaxed_in": "r²SCAN+rVV10", "starting_structure": "a calculated one from the Alexandria database"}, "ground_state": {"method": "r²SCAN+rVV10", "program": "dft", "energy_above_hull_meV_per_atom": 0, "magnetic_order": "ferromagnetic", "kind_of_order_is_decided_in_this_method": false}, "notes_on_the_results": {"notes": ["The plasma frequency is 0.88 eV in the ab plane and 0.32 along c, with a root mean square of 0.74.", "The resistivity times λ is 202 × 10⁻¹⁶ Ω m² in the ab plane and 1500 along c, with a harmonic mean of 284. A product of over 999 isn't given as a value, since it is only rough, and the k-mesh's noise can make it far too low.", "The mean plasma frequency is 0.74 eV for the majority spin and 0.00 eV for the minority spin, which add in squares. In these sums the two spins have 0.09 and 0.00 states per eV and atom. With one relaxation time, the current's spin polarisation is 100%, in favour of the majority spin.", "In this method it has few carriers, whose number rests on a slight overlap of the bands, so these figures are only rough.", "The remaining notes are on the crystal's structure and ground state.", "The magnetic order is undecided, since the lowest states are too close to rank with confidence.", "The ground state's bands, in r²SCAN+rVV10, touch or overlap only slightly, and that functional can close a real gap.", "Spin–orbit coupling takes the ground state's density of states at the Fermi level from 0.10 to 0.25 per eV per atom."]}, "run_times": {"this_property": ["r²SCAN+rVV10 single point with band energies, 10 runs (4 atoms, 2,048 k-points, spin-polarised): from 31 s (bands at 320 k-points) to 2.3 min (bands at 1,248 k-points) on 16 vCPUs, summing to 11 min.", "BoltzTraP2, band interpolation and Boltzmann transport, 4 runs (4 atoms, 5 bands): from 3 s (66 irreducible k-points) to 12 s (1,248 irreducible k-points) on 4 vCPUs (AMD EPYC), summing to 22 s.", "BoltzTraP2, band interpolation and Boltzmann transport (4 atoms, 5 bands, 3,266 irreducible k-points): 39 s on 32 vCPUs (Intel Xeon).", "Together these used 3.2 vCPU-hours."]}}